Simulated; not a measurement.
{"formula": "CaSc(BO3)2", "space_group": "R-3", "property": "relaxed structure and formation energy", "method": {"name": "r²SCAN", "program": "our DFT code", "known_error": "On oxides and halides in our tests, it missed measured formation enthalpies by 0.07 eV per atom and volumes by 1% on average. Its competing phases and elements may have used any of our builds. Put on one zero, their energies agreed within 0.13 meV per atom in nine of ten, but about one magnetic run in fifty ended in another state."}, "notes": ["A learned potential took the relaxation's first steps, and DFT finished it. No distortion of lower symmetry was looked for, except any that an order of spins or orbitals brings, so the crystal may be unstable against one.", "The hull is built from a list of measured and predicted phases of these elements, in the same method. Most of those were relaxed by a learned potential and then loosely by DFT, which in a few left the potential's cell as it was.", "In our tests the cohesive energies of 22 transition metals missed by 0.4 eV per atom on average, and a compound carries its elements' errors in proportion.", "The states at the Fermi level are averaged over about 0.1 eV.", "Our list of phases has no other structure of this formula, so none was compared.", "r²SCAN can give a metal moments that are too large, or that the real one lacks, and can choose the wrong order."], "caution": "Some of these results are doubtful; see the notes after them.", "values": {"formation_energy_eV_per_atom": -2.91, "energy_above_hull_meV_per_atom": 113, "cohesive_energy_eV_per_atom": 6.46, "band_gap_eV": 0.0, "states_at_fermi_level_per_eV_per_atom": 0.45, "unenhanced_sommerfeld_coefficient_mJ_per_K2_per_mol_of_atoms": 1.06, "density_g_per_cm3": 2.98, "volume_Å3_per_atom": 11.3, "magnetic_order": "ferromagnetic", "kind_of_order_is_decided_in_this_method": false, "net_moment_μB_per_formula_unit": 1.0, "dimensions_of_bonding": 3, "is_polar": false, "nearest_neighbours_Å": {"B–O": 1.37, "Sc–O": 2.11, "Ca–O": 2.38}, "neighbours": {"Ca": "6 O at 2.38 Å [CaO₆ octahedron, angles 86 to 94°]", "Sc": "6 O at 2.11 Å [ScO₆ octahedron]", "B": "3 O at 1.37 Å", "O": "1 B at 1.37 Å, 1 Sc at 2.11 Å (B–O–Sc 124°) and 1 Ca at 2.38 Å"}, "shortest_distances_of_other_pairs_Å": {"Ca–Sc": 3.92}, "lowest_mixture_of_other_formulas": [{"formula": "CaB2O4", "space_group": "Pccn", "share_of_atoms": 0.35, "formation_energy_eV_per_atom": -2.935, "structure_is_from": "the Materials Project"}, {"formula": "CaScO(BO3)", "space_group": "Pnma", "share_of_atoms": 0.35, "formation_energy_eV_per_atom": -3.36}, {"formula": "ScBO3", "space_group": "R-3c", "share_of_atoms": 0.25, "formation_energy_eV_per_atom": -3.273, "structure_is_from": "the Materials Project"}, {"formula": "O2", "space_group": "C2/m", "share_of_atoms": 0.05, "formation_energy_eV_per_atom": -0.028, "structure_is_from": "the Materials Project"}], "energy_above_that_mixture_meV_per_atom": 113}, "structure": {"cell": {"a": 4.898, "c": 16.322}, "sites": [["Ca", "3a", 0, 0, 0], ["Sc", "3b", 0, 0, 0.5], ["B", "6c", 0, 0, 0.2431], ["O", "18f", 0.0276, 0.2919, 0.244]], "relaxed_in": "r²SCAN", "before_relaxation": {"source": "a calculated one from the Alexandria database", "space_group": "R-3", "cell": {"a": 4.943, "c": 16.52}, "sites": [["Ca", "3a", 0, 0, 0], ["Sc", "3b", 0, 0, 0.5], ["B", "6c", 0, 0, 0.2429], ["O", "18f", 0.0287, 0.292, 0.2439]]}}, "repeats": [{"of": "relaxation and ground state", "report": ["VASP relaxed CaSc(BO₃)₂ again in r²SCAN, from our DFT code's structure but with its own starting spins, with VASP's own PAW files and energies of the elements. Our DFT code's values are in brackets.", "It has space group R-3, with a = 4.895 Å (4.898 Å), c = 16.314 Å (16.322 Å), and no atom shifted by more than 0.001 Å within the cell.", "Formation energy: −2.914 eV per atom (−2.910).", "Volume: 11.29 Å³ per atom (11.30).", "Gap: 0.00 eV (0.00).", "Net moment: 1.00 μB per formula unit (1.00).", "Largest site moment: 0.12 μB (0.12).", "Magnetism: undecided, since no order with opposed spins was tried. The results here are for parallel spins, which make it ferromagnetic, with a net moment of 1.00 μB per formula unit (μ₀M = 0.103 T). The moments within atomic spheres, whose radii are about 0.4 of each atom's shortest bond and so grow with it, are O 0.12 μB.", "This is the lowest state found from two collinear starts. On the structure relaxed from parallel spins, rougher runs with fewer k-points give the states these energies in meV per O: parallel, 0; no moments, +18.5. With the full k-points, and relaxed only where that promised a gain, the best other state lies 18.7 meV per O higher."], "run_times": {"this_calculation": ["The learned potential PET-OMat, finite-difference Hessian to precondition DFT's relaxation (10 atoms): 7 s on 4 vCPUs (Intel Xeon)."]}}], "notes_on_the_results": {"notes": ["Through its 6 O, Ca shares corners with 6 Sc and 6 B. Through its 6 O, Sc shares corners with 6 Ca and 6 B. Through its 3 O, B shares corners with 3 Ca and 3 Sc.", "The formation energy is relative to fcc Ca, hcp Sc (ferromagnetic in r²SCAN, unlike the real metal; the moments lower that metal by about 40 meV per Sc atom), α-rhombohedral B and O₂ molecules.", "The magnetic order is undecided, since a rougher run with opposed spins, which are slight within the atomic spheres, ended near or below parallel spins and wasn't followed up.", "The crystal's carriers and moments are those of holes in its anions' p bands. A functional without exact exchange spreads such holes too far, and so can a hybrid on the same symmetric structure. A real crystal would probably trap them, on single anions or in bonds between two, and not be a magnetic metal."]}, "run_times": {"relaxation_and_ground_state": ["The learned potential PET-MAD, first guess at the structure, which DFT may not use (10 atoms): 12 s on 4 vCPUs (AMD EPYC).", "Our DFT code, r²SCAN single point, 6 runs (10 atoms): from 7 s (245 k-points, light settings) to 15 s (245 k-points, spin-polarised, light settings) on 4 vCPUs (AMD EPYC), summing to 61 s.", "Our DFT code, r²SCAN single point, 6 runs: from 7 s (10 atoms, 800 k-points) to 11 s (10 atoms, 800 k-points, spin-polarised) on 16 vCPUs (AMD EPYC), summing to 54 s.", "Our DFT code, r²SCAN relaxation (10 atoms, 432 k-points, spin-polarised, 5 steps): 12 s on 16 vCPUs (AMD EPYC).", "Our DFT code, r²SCAN single point with band energies, 2 runs (10 atoms, 800 k-points, spin-polarised): 11 s (bands at 7 k-points) and 21 s (bands at 332 k-points) on 16 vCPUs (AMD EPYC).", "Together these used 31 vCPU-minutes."]}}